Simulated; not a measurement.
{"material": "Cmcm TaB(010) on P6/mmm SrPd₅(10-10)", "family": "joints between two conductors", "design": {"substrate": "SrPd5", "film": "TaB", "fit": 1}, "method": "One abrupt interface between two stoichiometric slabs in vacuum, at 0 K, with the film strained to the substrate. Indices are on the axes of each space group's standard setting. Each crystal was relaxed beforehand in r²SCAN+rVV10 in VASP. The learned potential PET-MAD ranked its faces and endings, and with D3 chose the arrangement, and but for magnetic metals and some other magnets set the film's thinning and inner displacements and each slab's far face, which DFT holds as they are. r²SCAN+rVV10 in our DFT code (PAW, 480 eV, dipole correction) relaxed up to 6 Å on each side of the interface, and the same atoms of each slab alone, for up to three pairs of endings. The values are those of the pair with the highest work of separation less the cost of its two cuts, which is the potential's less what the bare slabs gain in DFT.", "check_against_measurements": {"summary": "The works were compared with published values for 30 pairs. The 6 pairs of solid elements, whose values rest on estimated surface energies, were 0.27 J/m² off (root mean square), but the 24 of a metal on a carbide, nitride or boride, mostly measured as liquid drops and then raised by 28% (the median by which the solid metals' calculated surface energies exceed their liquids' measured surface tensions), were 1.3 J/m² too high on average, and their differences hardly beat predicting none (1.15 against 1.26 J/m²). The work functions of 41 faces, nearly all of elements, were 0.31 eV off, and 0.11 eV too low on average. Works between other compounds, and the distance, are unchecked. About a fifth of the library was added after this comparison: most of its magnets, ordered alloys and semimetals, every crystal of over 24 atoms, and those with Pr, Nd or a noble gas.", "properties": {"work of separation": {"bar": "missed, with an error in a change of 1.18 J/m², against a bar of 0.45 and 1.44 for predicting no change", "least_change_taken_as_resolved": "1.45 J/m²"}, "contact potential": {"bar": "missed, with an error in a change of 0.41 eV, against a bar of 0.30 and 0.82 for predicting no change", "least_change_taken_as_resolved": "0.45 eV"}}}, "warnings": ["Nothing tests how far the two crystals would react in time, or whether this interface could be grown. Other faces, endings or oxygen contents can give very different values."], "caution": "Some of these results are doubtful; see the notes after them.", "substrate": {"formula": "SrPd5", "space_group": "P6/mmm", "lattice_lengths_A": [5.387, 5.387, 4.39], "face": "(10-10)", "cells_in_the_ending": 1, "outer_planes_before_relaxing": "Pd, Pd₂ at 0.8 Å, Pd at 1.6 Å", "on_the_relaxed_bare_face": "each element's outermost atom lies at a depth of 0.0 Å for Pd and 2.9 Å for Sr", "bare_work_function_eV": 5.33}, "film": {"formula": "TaB", "space_group": "Cmcm", "lattice_lengths_A": [3.273, 8.664, 3.15], "face": "(010)", "cells_in_the_ending": 1, "outer_planes_before_relaxing": "Ta, B at 0.7 Å, B at 1.8 Å, Ta at 2.5 Å", "on_the_relaxed_bare_face": "each element's outermost atom lies at a depth of 0.0 Å for Ta and 0.8 Å for B", "note": "The lattice lengths are the unstrained crystal's, and the bare levels the strained film's.", "bare_work_function_eV": 4.5}, "fit": "7 cells of TaB(010) on 3 of SrPd₅(10-10), with [102] along [1-213], in 71.0 Å² and 138 atoms; the film is strained by +1.2% and −2.9% in the plane and +0.7% along its normal", "values": {"work_of_separation_J_per_m2": 5.3, "shortest_distance_across_A": 2.32, "contact_potential_eV": -0.83}, "standard_errors": {}, "definitions": {"work_of_separation_J_per_m2": "The energy to part the interface into two relaxed slabs, with the film still strained.", "shortest_distance_across_A": "The shortest distance between an atom of the substrate and one of the film.", "contact_potential_eV": "The film's work function less the substrate's, on the bare faces that join."}, "search": ["the learned potential PET-MAD, with D3's dispersion, relaxed 32 placings of 4 pairs of endings, and has a work of separation of 5.07 J/m² for this one", "SrPd₅ ends, before relaxing and in one cell of its face, in Pd, Pd₂ at 0.8 Å, Pd at 1.6 Å", "TaB ends, before relaxing and in one cell of its face, in Ta, B at 0.7 Å, B at 1.8 Å, Ta at 2.5 Å"], "other_endings": ["in the same DFT with TaB ending in B, Ta at 0.7 Å, Ta at 2.5 Å, which ranks 1.65 J/m² behind: contact potential −0.43 eV and work of separation 3.59 J/m², with a bare work function of 4.91 eV for TaB and B–Pd nearest across (its joined cell's furthest atom, of Pd, moved 0.48 Å)"], "bonding": "shortest distance across 2.32 Å (B–Pd, the film's atom first); contacts within 1.17 times their covalent radii and 0.7 Å of both atoms' shortest: B–Pd 4.2 per nm² at 2.32–2.43 Å, Ta–Pd 33.8 per nm² at 2.55–3.27 Å", "structure": {"cell_A": [[4.39, 5.387, 0.0], [-8.781, 5.387, 0.0], [0.0, 0.0, 38.4]], "symbols": "Sr Pd Pd Pd Pd Pd Sr Pd Pd Pd Pd Pd Sr Pd Pd Pd Pd Pd Sr Pd Pd Pd Pd Pd Sr Pd Pd Pd Pd Pd Sr Pd Pd Pd Pd Pd Sr Pd Pd Pd Pd Pd Sr Pd Pd Pd Pd Pd Sr Pd Pd Pd Pd Pd Ta B B Ta Ta B B Ta Ta B B Ta Ta B B Ta Ta B B Ta Ta B B Ta Ta B B Ta Ta B B Ta Ta B B Ta Ta B B Ta Ta B B Ta Ta B B Ta Ta B B Ta Ta B B Ta Ta B B Ta Ta B B Ta Ta B B Ta Ta B B Ta Ta B B Ta Ta B B Ta Ta B B Ta", "substrate_atoms": 54, "positions_from_the_learned_potential_A": [[-4.39, 8.08, 6.72], [-6.59, 5.39, 6.58], [-4.39, 5.39, 8.13], [-2.19, 6.73, 8.91], [-2.19, 9.42, 8.9], [-4.39, 8.08, 9.72], [-8.78, 5.39, 11.24], [-2.2, 8.08, 11.24], [-4.39, 8.08, 12.78], [-2.2, 9.43, 13.56], [-2.2, 6.73, 13.56], [-8.76, 5.41, 14.33], [-4.4, 8.06, 15.66], [-6.56, 5.39, 15.91], [-4.54, 5.56, 17.61], [-2.22, 6.69, 18.22], [-6.45, 3.98, 18.34], [-4.41, 8.09, 18.54], [0.0, 2.69, 6.72], [2.19, 5.39, 6.58], [-4.39, 10.77, 8.13], [-6.58, 6.73, 8.91], [2.2, 4.04, 8.9], [0.0, 2.69, 9.72], [0.0, 5.39, 11.24], [-6.59, 8.08, 11.24], [0.0, 2.69, 12.78], [2.2, 4.04, 13.56], [-6.59, 6.73, 13.56], [-0.0, 5.39, 14.39], [-0.0, 2.66, 15.9], [2.29, 5.44, 15.91], [-4.27, 10.59, 17.47], [-6.78, 6.8, 18.34], [2.21, 4.1, 18.22], [-0.22, 3.7, 19.13], [-4.39, 2.69, 6.72], [-2.2, 5.39, 6.58], [0.0, 5.39, 8.13], [-2.19, 1.35, 8.91], [-2.19, 4.04, 8.9], [-4.39, 2.69, 9.72], [-4.39, 5.39, 11.24], [-2.2, 2.69, 11.24], [-4.39, 2.69, 12.78], [-2.2, 4.04, 13.56], [2.2, 6.73, 13.56], [-4.41, 5.36, 14.29], [-4.4, 2.75, 15.9], [-2.32, 5.34, 15.91], [-0.01, 5.4, 17.17], [-1.67, 1.38, 18.41], [-2.69, 3.99, 18.36], [0.22, 7.12, 19.12], [-4.4, 8.1, 31.82], [-6.28, 6.95, 31.04], [-5.97, 8.49, 30.08], [0.93, 1.95, 29.31], [-5.97, 8.49, 27.5], [0.93, 1.95, 26.76], [-4.4, 8.11, 25.72], [-6.28, 6.95, 24.98], [-4.4, 8.1, 23.14], [-6.27, 6.95, 22.39], [-5.95, 8.49, 21.42], [0.97, 1.91, 20.6], [1.24, 3.49, 31.82], [-0.64, 2.33, 31.04], [-0.32, 3.87, 30.08], [-2.2, 2.72, 29.31], [-0.32, 3.87, 27.5], [-2.21, 2.72, 26.76], [1.24, 3.49, 25.72], [-0.64, 2.34, 24.98], [1.26, 3.49, 23.15], [-0.62, 2.33, 22.41], [-0.3, 3.88, 21.44], [-2.2, 2.72, 20.64], [-1.89, 4.25, 31.82], [-3.77, 3.1, 31.04], [-3.46, 4.64, 30.08], [-5.34, 3.49, 29.31], [-3.46, 4.64, 27.5], [-5.34, 3.49, 26.76], [-1.89, 4.26, 25.72], [-3.78, 3.1, 24.98], [-1.89, 4.26, 23.15], [-3.79, 3.1, 22.4], [-3.49, 4.64, 21.43], [-5.38, 3.52, 20.59], [-5.03, 5.02, 31.82], [-2.52, 9.26, 31.04], [-6.6, 5.41, 30.08], [-4.09, 9.64, 29.31], [-6.6, 5.41, 27.5], [-4.09, 9.65, 26.76], [-5.03, 5.03, 25.72], [-2.52, 9.26, 24.98], [-5.04, 5.03, 23.16], [-2.53, 9.26, 22.38], [-6.6, 5.41, 21.44], [-4.08, 9.7, 20.54], [-8.16, 5.79, 31.82], [3.13, 4.64, 31.04], [-0.95, 0.79, 30.08], [1.56, 5.03, 29.31], [-0.95, 0.8, 27.5], [1.56, 5.03, 26.76], [-8.16, 5.8, 25.72], [3.13, 4.64, 24.98], [-8.16, 5.79, 23.16], [3.14, 4.65, 22.39], [-0.92, 0.8, 21.43], [1.61, 5.06, 20.57], [1.87, 6.56, 31.82], [-0.01, 5.41, 31.04], [0.3, 6.95, 30.08], [-1.58, 5.8, 29.31], [0.3, 6.95, 27.5], [-1.58, 5.8, 26.76], [1.87, 6.57, 25.72], [-0.01, 5.41, 24.98], [1.87, 6.57, 23.15], [-0.01, 5.41, 22.37], [0.28, 6.95, 21.44], [-1.63, 5.76, 20.57], [-1.27, 7.33, 31.82], [-3.15, 6.18, 31.04], [-2.83, 7.72, 30.08], [-4.71, 6.56, 29.31], [-2.83, 7.72, 27.5], [-4.71, 6.57, 26.76], [-1.26, 7.34, 25.72], [-3.15, 6.18, 24.98], [-1.28, 7.33, 23.15], [-3.16, 6.18, 22.39], [-2.85, 7.72, 21.42], [-4.73, 6.51, 20.54]], "relaxed_positions_A": [[-4.39, 8.08, 6.72], [-6.59, 5.39, 6.58], [-4.39, 5.39, 8.13], [-2.19, 6.73, 8.91], [-2.19, 9.42, 8.9], [-4.39, 8.08, 9.72], [-8.78, 5.39, 11.24], [-2.2, 8.08, 11.24], [-4.39, 8.08, 12.78], [-2.2, 9.43, 13.56], [-2.2, 6.73, 13.56], [-8.76, 5.4, 14.34], [-4.42, 7.94, 15.67], [-6.38, 5.39, 15.95], [-4.54, 5.54, 18.08], [-2.14, 6.83, 18.41], [-6.65, 4.11, 18.42], [-4.54, 8.19, 18.57], [0.0, 2.69, 6.72], [2.19, 5.39, 6.58], [-4.39, 10.77, 8.13], [-6.58, 6.73, 8.91], [2.2, 4.04, 8.9], [0.0, 2.69, 9.72], [0.0, 5.39, 11.24], [-6.59, 8.08, 11.24], [0.0, 2.69, 12.78], [2.2, 4.04, 13.56], [-6.59, 6.73, 13.56], [-0.06, 5.39, 14.37], [-0.12, 2.65, 15.91], [2.13, 5.52, 15.87], [-4.33, 10.55, 17.03], [-6.92, 6.85, 18.29], [2.18, 4.26, 18.15], [-0.09, 3.75, 19.22], [-4.39, 2.69, 6.72], [-2.2, 5.39, 6.58], [0.0, 5.39, 8.13], [-2.19, 1.35, 8.91], [-2.19, 4.04, 8.9], [-4.39, 2.69, 9.72], [-4.39, 5.39, 11.24], [-2.2, 2.69, 11.24], [-4.39, 2.69, 12.78], [-2.2, 4.04, 13.56], [2.2, 6.73, 13.56], [-4.39, 5.33, 14.17], [-4.46, 2.78, 15.95], [-2.5, 5.44, 16.0], [-0.19, 5.32, 17.13], [-0.8, 0.98, 19.14], [-2.55, 3.99, 18.41], [0.63, 6.9, 19.07], [-4.2, 8.1, 31.91], [-6.08, 6.95, 31.13], [-5.77, 8.49, 30.17], [1.13, 1.95, 29.4], [-5.77, 8.49, 27.59], [1.13, 1.95, 26.85], [-4.2, 8.11, 25.81], [-6.08, 6.95, 25.07], [-4.18, 8.11, 23.23], [-6.05, 6.95, 22.46], [-5.73, 8.5, 21.53], [1.19, 1.96, 20.7], [1.45, 3.49, 31.91], [-0.43, 2.33, 31.13], [-0.12, 3.87, 30.17], [-2.0, 2.72, 29.4], [-0.12, 3.88, 27.59], [-2.0, 2.72, 26.85], [1.45, 3.49, 25.81], [-0.44, 2.34, 25.07], [1.46, 3.49, 23.25], [-0.43, 2.33, 22.48], [-0.12, 3.87, 21.54], [-2.04, 2.74, 20.71], [-1.69, 4.26, 31.91], [-3.57, 3.1, 31.13], [-3.26, 4.64, 30.17], [-5.14, 3.49, 29.4], [-3.26, 4.64, 27.59], [-5.14, 3.49, 26.85], [-1.69, 4.26, 25.81], [-3.57, 3.1, 25.07], [-1.71, 4.27, 23.24], [-3.6, 3.11, 22.44], [-3.29, 4.65, 21.5], [-5.13, 3.48, 20.55], [-4.83, 5.03, 31.91], [-2.32, 9.26, 31.13], [-6.39, 5.41, 30.17], [-3.88, 9.64, 29.4], [-6.39, 5.41, 27.59], [-3.88, 9.65, 26.85], [-4.83, 5.03, 25.81], [-2.31, 9.26, 25.07], [-4.83, 5.03, 23.23], [-2.3, 9.26, 22.41], [-6.37, 5.42, 21.49], [-3.85, 9.66, 20.62], [-7.96, 5.8, 31.91], [3.33, 4.64, 31.13], [-0.75, 0.8, 30.17], [1.76, 5.03, 29.4], [-0.75, 0.8, 27.59], [1.76, 5.03, 26.85], [-7.96, 5.8, 25.81], [3.33, 4.65, 25.07], [-7.94, 5.79, 23.24], [3.35, 4.65, 22.46], [-0.72, 0.81, 21.51], [1.8, 5.0, 20.67], [2.07, 6.56, 31.91], [0.19, 5.41, 31.13], [0.51, 6.95, 30.17], [-1.37, 5.8, 29.4], [0.51, 6.95, 27.59], [-1.38, 5.8, 26.85], [2.07, 6.57, 25.81], [0.19, 5.41, 25.07], [2.07, 6.57, 23.23], [0.18, 5.41, 22.45], [0.48, 6.92, 21.49], [-1.41, 5.78, 20.62], [-1.06, 7.33, 31.91], [-2.94, 6.18, 31.13], [-2.63, 7.72, 30.17], [-4.51, 6.57, 29.4], [-2.63, 7.72, 27.59], [-4.51, 6.57, 26.85], [-1.06, 7.34, 25.81], [-2.94, 6.18, 25.07], [-1.07, 7.33, 23.22], [-2.96, 6.19, 22.43], [-2.63, 7.72, 21.49], [-4.51, 6.55, 20.59]], "largest_force_eV_per_A": 0.076}, "notes_on_the_results": {"warnings": ["The joined cell has rearranged, moving an atom of Pd in SrPd₅ by 1.7 Å, and another search could end elsewhere."]}, "run_times": ["structure search with the learned potential PET-MAD and D3 (138 atoms): 214 s on 16 vCPUs (Intel Xeon).", "r²SCAN+rVV10 relaxation of a slab in our DFT code, 5 runs (54 to 138 atoms): 83 to 1,237 s each on 16 vCPUs (Intel Xeon).", "r²SCAN+rVV10 single point of a slab in our DFT code, 5 runs (54 to 138 atoms): 124 to 469 s each on 16 vCPUs (AMD EPYC, Intel Xeon)."]}